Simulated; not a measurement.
{"material": "amorphous SiO₂/largely crystalline HfO₂ with an oxide layer of 75% La and 25% Zr", "family": "dipole layers between amorphous silica and largely crystalline hafnia", "design": {"dopant": "La", "codopant": "Zr", "share": 25}, "added_cations_1e14_per_cm2": {"La": 5.44, "Zr": 1.81}, "method": "Learned potentials made this structure. NEP89 quenched the two films, and PET-MAD relaxed them, and then, with every mass set to 25 u, melted the middle of the stack at 5000 K, held it at 3200 K for 4.5 ps, cooled it to 1400 K in 9 ps and then to 100 K, and relaxed it. r²SCAN at 500 eV (PAW, Γ point, dipole correction) then relaxed it for up to 12 steps, towards 0.12 eV/Å. Atoms tagged 0 stayed where the potentials put them, and those tagged 2 moved as one body. The undoped stacks' and crystalline oxides' values were calculated beforehand in the DFT code, with the same PAW files. A threshold shift is the vacuum step of a blank, which is the same stack with a layer of HfO₂, less this stack's.", "check_against_measurements": "This method missed its check: for six elements, differences between mean shifts were 0.32 V off, where 0.25 was allowed and predicting no change gives 0.44. That supports a large change's direction, and not its size. The other quantities are unchecked. No measured shift was compared for Zr.", "limits": "There is no silicon channel, gate metal or fixed charge, and the layer was put at the interface by hand. The potentials have no explicit long-range electrostatics. PET-MAD's energies favour large dipoles more than r²SCAN's do, so it probably exaggerates differences between layers. The slab's free faces can set its gap. The melt's height is fixed by an assumed volume for each oxide, which the added thickness mostly repeats.", "note": "This is one small glass. Its step scatters from glass to glass by 0.6 to 1.2 V, depending on the layer, so only the mean of many is a prediction. A state's shares are as the DFT code divides it among the atoms, and another division would give other shares.", "zero_of_the_shifts": "The blank only adds HfO₂ to HfO₂, which should shift nothing, yet its vacuum step lies 0.26 ± 0.05 V from that of the stack with no layer, for an unknown cause. So the zero of these shifts is unsure by about that much, and those from the blank were mostly more negative than the measured ones.", "threshold_shift_of_all_cells_V": {"mean": -0.582, "standard_error": 0.071, "cells": 128, "mean_from_the_stack_with_no_layer": -0.317}, "r2SCAN": {"vacuum_step_hafnia_less_silica_eV": -0.153, "slab_gap_eV": 3.775, "highest_filled_state_shares": {"Si": 0.0, "O": 0.95, "Hf": 0.05, "La": 0.0, "Zr": 0.0}, "lowest_empty_state_shares": {"Si": 0.35, "O": 0.62, "Hf": 0.0, "La": 0.03, "Zr": 0.0}, "threshold_shift_V": -1.625, "largest_force_left_eV_per_angstrom": 0.088, "dopants": {"La": {"effective_coordination_number": 4.76, "oxygen_bond_angstrom": 2.399, "share_of_its_oxygens_on_Si": 0.44, "share_of_its_oxygens_on_Hf": 0.6}, "Zr": {"effective_coordination_number": 5.08, "oxygen_bond_angstrom": 2.075, "share_of_its_oxygens_on_Si": 0.5, "share_of_its_oxygens_on_Hf": 0.5}}, "Si_O_Si_bridges": 40, "oxygens_on_one_Si": 16, "O_O_bonds": 0}, "structure_from_the_learned_potentials": {"cell_angstrom": [10.5, 10.5, 30.0], "elements": "Si O O Si O O O O O O O O O O Si O O O O Si O Si O Si O O O Si O O Si O Si Si O O O O O Si O O Si Si Si Si Si O O O O O O Si Si O O O Si Si Si Si O O O O O O Si Si O O O O O Hf O O Hf Hf O O O Hf Hf O Hf O Hf O O Hf O O O O O O O O O O Hf Hf O Hf O Hf Hf Hf O O Hf O O O O O O O O Hf O O O O O O Hf O O Hf O Hf Hf O Hf O Hf Hf Hf O O O O O O O La O O O La La La Zr O La O O Zr O La O O", "tags": "011000001100101101111111010100100110011011101011111001101100001100000110122221121212221222111222221221211121111121112211121121211222111122212122111111111111111111111", "positions_angstrom": [[5.218, 5.362, 8.243], [1.866, 4.388, 13.424], [6.715, 3.178, 9.853], [4.324, 3.213, 6.354], [1.137, 1.319, 6.17], [6.629, 0.207, 6.372], [0.399, 10.289, 8.324], [4.559, 6.758, 7.684], [0.167, 7.425, 9.982], [2.248, 2.896, 10.585], [2.836, 3.386, 5.712], [2.194, 7.564, 6.9], [3.257, 6.608, 13.856], [7.838, 1.337, 8.49], [1.164, 3.272, 9.458], [9.022, 5.398, 10.406], [4.456, 1.588, 6.483], [9.767, 9.892, 10.325], [4.684, 3.701, 11.635], [7.659, 6.8, 16.122], [5.372, 5.437, 9.866], [4.298, 9.979, 9.694], [3.188, 0.436, 10.437], [9.005, 1.049, 16.193], [0.028, 6.51, 5.752], [8.54, 1.516, 11.069], [10.154, 7.907, 7.905], [2.989, 5.071, 14.331], [5.563, 3.87, 5.478], [4.366, 4.037, 7.777], [10.017, 1.013, 10.656], [4.326, 9.26, 6.531], [7.028, 4.199, 6.18], [10.128, 5.873, 9.321], [5.777, 7.039, 12.611], [3.38, 8.829, 8.896], [7.637, 2.713, 6.388], [5.076, 9.078, 10.756], [3.174, 1.803, 12.746], [1.472, 2.885, 6.449], [0.11, 3.959, 16.303], [9.252, 4.393, 13.054], [8.577, 5.357, 11.974], [0.607, 7.782, 6.582], [4.449, 2.844, 13.01], [0.201, 0.11, 6.703], [7.165, 7.684, 13.143], [7.035, 4.698, 11.948], [7.186, 9.259, 12.737], [5.305, 9.98, 14.691], [9.247, 6.983, 16.389], [1.792, 2.91, 8.04], [9.182, 0.542, 6.391], [5.981, 4.218, 10.823], [7.251, 1.636, 10.03], [9.522, 5.233, 7.801], [6.094, 0.873, 10.832], [0.901, 4.871, 9.564], [10.381, 8.952, 9.137], [7.81, 1.194, 6.888], [5.103, 0.162, 6.924], [3.623, 8.076, 7.471], [10.436, 2.215, 9.621], [8.423, 6.891, 12.464], [5.194, 0.178, 8.532], [0.514, 9.245, 5.867], [6.644, 5.122, 7.475], [0.252, 3.848, 5.976], [9.777, 5.136, 6.214], [2.368, 1.49, 11.353], [0.031, 0.526, 16.334], [8.309, 4.967, 5.492], [5.707, 9.794, 18.533], [5.403, 8.471, 22.697], [5.404, 5.752, 22.513], [1.906, 7.006, 24.095], [1.905, 5.753, 22.513], [6.832, 7.64, 17.29], [8.997, 5.458, 20.363], [5.401, 1.751, 24.086], [7.113, 1.639, 19.91], [3.651, 0.458, 24.451], [5.653, 7.332, 19.651], [7.152, 9.589, 22.983], [0.153, 4.344, 23.0], [1.9, 3.226, 22.704], [10.347, 3.518, 18.185], [7.149, 2.898, 24.52], [8.9, 1.751, 24.089], [8.902, 3.229, 22.708], [2.605, 4.977, 15.9], [1.923, 10.398, 16.857], [8.998, 1.922, 14.794], [7.152, 8.153, 24.517], [1.896, 0.502, 22.5], [8.907, 5.757, 22.519], [8.899, 0.504, 22.5], [1.905, 8.473, 22.696], [7.116, 4.747, 20.874], [0.15, 2.898, 24.522], [5.401, 0.5, 22.499], [10.192, 1.999, 19.675], [3.652, 4.341, 22.993], [8.996, 0.53, 20.278], [0.151, 9.892, 20.876], [5.253, 5.471, 20.239], [3.654, 8.154, 24.515], [1.86, 5.472, 20.098], [3.725, 8.506, 14.9], [7.051, 2.952, 18.441], [1.857, 8.853, 15.45], [0.261, 5.523, 18.668], [5.403, 7.005, 24.096], [5.585, 4.292, 18.637], [0.214, 4.44, 20.938], [2.275, 8.359, 18.165], [7.149, 0.456, 24.456], [3.656, 5.709, 24.468], [1.767, 0.269, 18.813], [1.217, 7.258, 20.408], [8.77, 9.91, 18.725], [3.654, 9.589, 22.979], [7.155, 9.706, 20.844], [7.782, 10.498, 16.175], [7.154, 5.71, 24.473], [4.301, 3.968, 14.199], [8.904, 8.476, 22.705], [3.508, 6.117, 18.939], [5.382, 0.37, 20.281], [5.403, 3.225, 22.701], [0.161, 5.71, 24.476], [1.899, 1.751, 24.087], [2.555, 1.666, 16.154], [1.805, 9.068, 20.033], [7.432, 8.489, 19.066], [7.242, 7.564, 14.739], [0.154, 9.591, 22.981], [0.148, 0.456, 24.456], [8.906, 7.008, 24.101], [4.321, 7.862, 18.03], [7.152, 4.343, 22.998], [8.683, 7.246, 19.849], [3.65, 2.899, 24.517], [0.158, 8.154, 24.515], [4.294, 7.127, 16.267], [8.534, 4.275, 18.775], [3.632, 9.702, 20.78], [5.708, 1.911, 13.374], [3.72, 3.442, 17.319], [3.955, 9.677, 16.756], [3.777, 9.118, 12.909], [5.883, 2.11, 16.897], [0.808, 2.719, 14.599], [0.867, 6.63, 16.682], [2.063, 1.929, 20.42], [5.541, 10.284, 12.58], [3.569, 4.459, 20.91], [3.882, 7.211, 11.623], [4.274, 1.778, 19.535], [8.689, 2.191, 17.356], [5.838, 0.127, 16.516], [0.817, 1.009, 11.709], [7.469, 3.599, 14.423], [1.876, 3.559, 18.776], [7.266, 5.217, 15.946]]}, "structure_after_r2SCAN": {"cell_angstrom": [10.5, 10.5, 30.0], "elements": "Si O O Si O O O O O O O O O O Si O O O O Si O Si O Si O O O Si O O Si O Si Si O O O O O Si O O Si Si Si Si Si O O O O O O Si Si O O O Si Si Si Si O O O O O O Si Si O O O O O Hf O O Hf Hf O O O Hf Hf O Hf O Hf O O Hf O O O O O O O O O O Hf Hf O Hf O Hf Hf Hf O O Hf O O O O O O O O Hf O O O O O O Hf O O Hf O Hf Hf O Hf O Hf Hf Hf O O O O O O O La O O O La La La Zr O La O O Zr O La O O", "tags": "011000001100101101111111010100100110011011101011111001101100001100000110122221121212221222111222221221211121111121112211121121211222111122212122111111111111111111111", "positions_angstrom": [[5.218, 5.362, 8.243], [1.88, 4.327, 13.139], [6.72, 3.183, 9.827], [4.324, 3.213, 6.354], [1.137, 1.319, 6.17], [6.629, 0.207, 6.372], [0.399, 10.289, 8.324], [4.559, 6.758, 7.684], [0.12, 7.411, 9.974], [2.285, 2.909, 10.563], [2.836, 3.386, 5.712], [2.194, 7.564, 6.9], [3.196, 6.573, 13.732], [7.838, 1.337, 8.49], [1.182, 3.281, 9.462], [9.043, 5.351, 10.424], [4.456, 1.588, 6.483], [9.82, 9.898, 10.341], [4.711, 3.666, 11.625], [7.368, 6.763, 16.06], [5.379, 5.416, 9.855], [4.287, 9.997, 9.69], [3.141, 0.436, 10.383], [8.809, 1.036, 16.012], [0.028, 6.51, 5.752], [8.55, 1.517, 11.055], [10.154, 7.907, 7.905], [2.893, 5.03, 14.156], [5.563, 3.87, 5.478], [4.366, 4.037, 7.777], [10.033, 1.028, 10.665], [4.326, 9.26, 6.531], [7.028, 4.199, 6.18], [10.122, 5.853, 9.334], [5.741, 6.889, 12.298], [3.38, 8.829, 8.896], [7.637, 2.713, 6.388], [5.062, 9.103, 10.743], [3.237, 1.75, 12.702], [1.472, 2.885, 6.449], [-0.256, 4.058, 16.089], [9.31, 4.378, 13.089], [8.602, 5.304, 11.999], [0.607, 7.782, 6.582], [4.472, 2.828, 13.01], [0.201, 0.11, 6.703], [7.019, 7.553, 13.025], [7.083, 4.608, 11.957], [7.063, 9.148, 12.714], [5.148, 9.928, 14.622], [8.966, 7.003, 16.172], [1.792, 2.91, 8.04], [9.182, 0.542, 6.391], [5.998, 4.209, 10.83], [7.251, 1.644, 10.033], [9.522, 5.233, 7.801], [6.092, 0.89, 10.837], [0.929, 4.886, 9.534], [10.381, 8.952, 9.137], [7.81, 1.194, 6.888], [5.103, 0.162, 6.924], [3.623, 8.076, 7.471], [10.448, 2.236, 9.63], [8.389, 6.833, 12.485], [5.194, 0.178, 8.532], [0.514, 9.245, 5.867], [6.644, 5.122, 7.475], [0.252, 3.848, 5.976], [9.777, 5.136, 6.214], [2.384, 1.504, 11.337], [-0.206, 0.496, 16.303], [8.309, 4.967, 5.492], [5.412, 9.828, 18.435], [5.101, 8.532, 22.558], [5.102, 5.813, 22.373], [1.604, 7.068, 23.955], [1.603, 5.814, 22.373], [6.586, 7.731, 17.153], [8.698, 5.485, 20.237], [5.099, 1.812, 23.946], [6.81, 1.688, 19.72], [3.349, 0.519, 24.311], [5.373, 7.342, 19.517], [6.85, 9.65, 22.844], [-0.149, 4.405, 22.861], [1.598, 3.287, 22.564], [10.066, 3.582, 17.984], [6.848, 2.959, 24.381], [8.598, 1.812, 23.949], [8.601, 3.29, 22.568], [2.301, 4.885, 15.657], [1.687, 10.392, 16.732], [8.919, 1.838, 14.582], [6.85, 8.214, 24.377], [1.594, 0.564, 22.36], [8.605, 5.818, 22.379], [8.598, 0.565, 22.36], [1.603, 8.534, 22.557], [6.822, 4.793, 20.743], [-0.151, 2.959, 24.382], [5.099, 0.561, 22.359], [9.854, 2.034, 19.454], [3.351, 4.402, 22.853], [8.682, 0.575, 20.127], [-0.143, 9.975, 20.728], [4.952, 5.49, 20.113], [3.352, 8.216, 24.376], [1.561, 5.54, 19.951], [3.538, 8.485, 14.808], [6.792, 3.013, 18.264], [1.656, 8.83, 15.295], [0.01, 5.57, 18.483], [5.102, 7.066, 23.956], [5.301, 4.296, 18.533], [-0.075, 4.474, 20.785], [1.981, 8.405, 18.028], [6.848, 0.518, 24.316], [3.354, 5.771, 24.328], [1.502, 0.301, 18.677], [0.905, 7.314, 20.265], [8.444, 9.949, 18.586], [3.352, 9.65, 22.84], [6.863, 9.758, 20.712], [7.573, 10.507, 15.984], [6.852, 5.771, 24.334], [4.231, 3.962, 14.17], [8.602, 8.537, 22.566], [3.21, 6.159, 18.829], [5.069, 0.439, 20.146], [5.101, 3.286, 22.562], [-0.141, 5.771, 24.336], [1.598, 1.812, 23.948], [2.301, 1.669, 16.022], [1.51, 9.124, 19.905], [7.13, 8.517, 18.979], [6.847, 7.305, 14.602], [-0.147, 9.652, 22.842], [-0.154, 0.517, 24.317], [8.604, 7.069, 23.962], [4.018, 7.893, 17.934], [6.851, 4.404, 22.858], [8.398, 7.271, 19.709], [3.349, 2.96, 24.377], [-0.144, 8.215, 24.375], [4.006, 7.095, 16.203], [8.279, 4.297, 18.655], [3.348, 9.726, 20.64], [5.723, 1.914, 13.422], [3.472, 3.426, 17.204], [3.727, 9.668, 16.623], [3.696, 9.082, 12.817], [5.619, 2.089, 16.79], [0.675, 2.827, 14.448], [0.595, 6.649, 16.462], [1.69, 2.001, 20.277], [5.488, 10.268, 12.578], [3.258, 4.494, 20.77], [3.782, 7.21, 11.501], [3.929, 1.811, 19.414], [8.396, 2.274, 17.063], [5.652, 0.107, 16.44], [0.833, 1.046, 11.714], [7.465, 3.61, 14.511], [1.571, 3.587, 18.577], [7.019, 5.157, 16.096]]}, "run_times": ["melt and quench of 2 cells with the learned potential PET-MAD, 64 runs (165 atoms): 2,070 to 5,464 s each on 4 vCPUs (AMD EPYC, Intel Xeon).", "r²SCAN relaxation, 128 runs (165 atoms): 116 to 907 s each on 16 vCPUs (AMD EPYC, Intel Xeon).", "HSE06 single point, 4 runs (165 atoms): 551 to 879 s each on 16 vCPUs (AMD EPYC, Intel Xeon)."]}